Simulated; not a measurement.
{"formula": "ScTiAl2", "space_group": "P4/mmm", "property": "electric field gradients and quadrupole couplings", "method": {"name": "r²SCAN", "program": "dft", "known_error": "In our tests on 74 crystals, none a known magnet or with a U, 83 quadrupole couplings lay typically 10% from the measured ones, but small ones can be far off, and in four salts with nearly degenerate d orbitals Fe's Mössbauer splittings were mostly 1.6 to 3 times too large."}, "notes": ["The gradients are for atoms at rest. Vzz is the tensor's principal value of largest size. A coupling is the size of eQVzz/h, for the isotope's tabulated quadrupole moment Q (Stone, IAEA, INDC(NDS)-0833, 2021).", "The gradients are those of the magnetic state, whose order, uneven filling of the orbitals or slight distortion can give a site a gradient or an asymmetry that the structure's symmetry forbids. Where it makes a site's atoms differ, the largest is given. An NQR line leaves out the hyperfine field of that order, which would split it.", "The remaining notes are on the crystal's structure and ground state.", "r²SCAN can give a metal moments that are too large, or that the real one lacks, and can choose the wrong order."], "caution": "Some of these results are doubtful; see the notes after them.", "structure": {"cell": {"a": 4.097, "c": 4.254}, "sites": [["Sc", "1a", 0, 0, 0], ["Ti", "1c", 0.5, 0.5, 0], ["Al", "2e", 0, 0.5, 0.5]], "relaxed_in": "r²SCAN", "starting_structure": "a calculated one from the Alexandria database"}, "values": {"sites": {"Sc": {"Vzz_1e21_V_per_m2": 0.33, "asymmetry": 0.0, "isotope": "45Sc", "quadrupole_coupling_size_MHz": 1.77, "highest_NQR_line_MHz": 0.38}, "Ti": {"Vzz_1e21_V_per_m2": -0.07, "asymmetry": 0.0, "isotope": "49Ti", "quadrupole_coupling_size_MHz": 0.421, "highest_NQR_line_MHz": 0.09}, "Al": {"Vzz_1e21_V_per_m2": -2.64, "asymmetry": 0.03, "Vzz_axis": "along c", "isotope": "27Al", "quadrupole_coupling_size_MHz": 9.35, "highest_NQR_line_MHz": 2.8}}}, "ground_state": {"method": "r²SCAN", "program": "dft", "energy_above_hull_meV_per_atom": 24, "magnetic_order": "antiferromagnetic"}, "notes_on_the_results": {"notes": ["By Löwdin's projections, Al's p orbital along the axis of Vzz holds 1.02 electrons, and the two across it 0.76 each on average. These counts move charge from anions to cations, so they compare only between sites with like neighbours, and to about 0.03 electron. In our tests such counts followed large changes of a gradient, but not always those of about 10%.", "At Sc and Ti, a coarser mesh of k-points may change the gradient by up to a quarter, or by 0.04 × 10²¹ V/m² where it is small."]}, "run_times": {"this_property": ["r²SCAN single point with electric field gradients, 2 runs (8 atoms, spin-polarised): 13 s (1,280 k-points) and 19 s (2,744 k-points) on 16 vCPUs (Intel Xeon).", "r²SCAN single point (8 atoms, 576 k-points, spin-polarised): 42 s on 4 vCPUs (Intel Xeon).", "Together these used 11 vCPU-minutes."]}}